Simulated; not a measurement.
{"formula": "SrZnSn(PO4)2", "space_group": "P-1", "property": "elastic stiffness", "method": {"name": "r²SCAN, from the stresses under strains of about 1% with the atoms relaxed, at 0 K", "program": "dft", "known_error": "In our tests of r²SCAN on semiconductors and insulators without moments, the bulk modulus was typically 6% from the measured one (167 crystals), and the shear modulus 4%, mostly too high (57)."}, "notes": ["The constants are the independent ones, in Voigt's notation, with x along a and y in the plane of a and b.", "The first three moduli are a polycrystal's, as Hill's means of Reuss's and Voigt's bounds, and they give the sound speeds and the Debye temperature. The hydrostatic bulk modulus is a single crystal's, in the limit of zero pressure. The minimum conductivity is Cahill's estimate of what vibrations alone would carry in the same solid fully disordered, at high temperature, and isn't the crystal's.", "An elastically stable crystal can still have unstable vibrations.", "The values leave out spin–orbit coupling.", "The remaining notes are on the crystal's structure and ground state.", "The gap in r²SCAN is typically 20 to 30% too narrow, by our tests."], "caution": "The crystal's structure or ground state is in some doubt; see the notes after the results.", "values": {"bulk_modulus_GPa": 42.5, "shear_modulus_GPa": 25.5, "young_modulus_GPa": 63.8, "poisson_ratio": 0.25, "elastically_stable": true, "elastic_constants_GPa": {"C11": 94.5, "C12": 34.2, "C13": 27.1, "C22": 75.0, "C23": 27.4, "C33": 76.0, "C44": 27.1, "C55": 28.5, "C66": 31.0, "C14": -5.8, "C15": -24.4, "C16": 16.2, "C24": 3.5, "C25": -3.1, "C26": 5.7, "C34": -6.6, "C35": -13.1, "C36": 11.9, "C45": 4.5, "C46": -3.0, "C56": -8.7}, "density_g_per_cm3": 4.11, "hydrostatic_bulk_modulus_GPa": 38.1, "bulk_modulus_bounds_GPa": [38.1, 47.0], "shear_modulus_bounds_GPa": [23.3, 27.8], "universal_anisotropy_index": 1.2, "bulk_over_shear_modulus": 1.67, "young_moduli_along_x_y_z_GPa": [58.1, 54.2, 58.3], "linear_compressibilities_along_x_y_z_per_TPa": [9.55, 5.99, 10.8], "longitudinal_sound_speed_km_per_s": 4.32, "transverse_sound_speed_km_per_s": 2.49, "mean_sound_speed_km_per_s": 2.77, "debye_temperature_K": 339, "minimum_lattice_thermal_conductivity_W_per_m_K": 0.88}, "structure": {"cell": {"a": 5.344, "b": 8.291, "c": 10.247, "alpha": 119.62, "beta": 107.89, "gamma": 86.65}, "sites": [["Sr", "2i", 0.1144, 0.2467, 0.5088], ["Zn", "2i", 0.3986, 0.1935, 0.8894], ["Sn", "2i", -0.0085, 0.7239, 0.8855], ["P", "2i", 0.1808, 0.7267, 0.245], ["P", "2i", 0.451, 0.7588, 0.7365], ["O", "2i", 0.0514, 0.2962, 0.9014], ["O", "2i", 0.1332, 0.5615, 0.2698], ["O", "2i", 0.1703, 0.902, 0.3937], ["O", "2i", 0.3065, 0.2492, 0.317], ["O", "2i", 0.3044, 0.9285, 0.7501], ["O", "2i", 0.244, 0.5912, 0.633], ["O", "2i", 0.4473, 0.7145, 0.2126], ["O", "2i", 0.5942, 0.7774, 0.9041]], "relaxed_in": "r²SCAN", "starting_structure": "a calculated one from the Materials Project"}, "ground_state": {"method": "r²SCAN", "program": "dft", "energy_above_hull_meV_per_atom": 38, "magnetic_order": "none"}, "notes_on_the_results": {"notes": ["The remaining notes are on the crystal's structure and ground state.", "The crystal's relaxation moved far from the starting structure."]}, "run_times": {"this_property": ["r²SCAN relaxation in a fixed cell for the elastic constants, 13 runs (26 atoms, 54 k-points): from 37 s (8 steps) to 60 s (7 steps) on 16 vCPUs (Intel Xeon), summing to 10 min."]}}